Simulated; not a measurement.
{"formula": "Cu2HgGeS4", "space_group": "Pmn2_1", "property": "Pockels effect", "method": {"name": "r²SCAN perturbation theory for χ⁽²⁾, the Raman tensors, the Born charges and the vibrations at Γ, in a clamped cell at 0 K and at low optical frequency", "program": "The DFT code, with our own scripts for combining those by Veithen, Gonze and Ghosez's formula", "known_error": "The error of these figures isn't known, since our tests against measurement counted no such run."}, "notes": ["Copper's filled 3d levels lie too high in r²SCAN, which often makes the gap far too narrow, so the electrons' response may be several times too large.", "The values leave out spin–orbit coupling.", "The remaining notes are on the crystal's structure and ground state.", "r²SCAN puts Cu's and Ag's filled d levels too high, so such a compound's gap is typically 0.6 to 1.1 eV too narrow, and can close."], "caution": "Some of these results are doubtful; see the notes after them.", "structure": {"cell": {"a": 7.704, "b": 6.544, "c": 6.316}, "sites": [["Cu", "4b", 0.2495, 0.1698, 0], ["Hg", "2a", 0, 0.3448, 0.4947], ["Ge", "2a", 0, 0.6776, 0.0033], ["S", "2a", 0, 0.3432, 0.091], ["S", "2a", 0, 0.7088, 0.6479], ["S", "4b", 0.2297, 0.8446, 0.1382]], "relaxed_in": "r²SCAN", "starting_structure": "a calculated one from the Materials Project"}, "values": {"largest_r_pm_per_V": null, "largest_n3r_pm_per_V": null, "largest_n3r_over_the_permittivity_along_the_field_pm_per_V": null}, "ground_state": {"method": "r²SCAN", "program": "dft", "energy_above_hull_meV_per_atom": 1, "magnetic_order": "none"}, "notes_on_the_results": {"notes": ["This run failed a check, so its figures are only in these notes, as calculated, and aren't given as values. In r²SCAN the least direct gap is only 0.36 eV, under our limit of 0.7 eV, below which a response of third order depends strongly on the gap, and may not be converged.", "The electrons' response keeps r²SCAN's own gap, which is about 0.4 eV on its k-mesh, though a mesh can miss the band edges. The cell is clamped, as above its acoustic resonances, so the part that a piezoelectric strain adds is left out.", "r in pm/V, with its electrons' and its ions' parts in brackets, and x, y and z along a, b and c: r₁₃ = −3.84 (−2.47, −1.37), r₅₁ = −3.59 (−2.29, −1.31), r₂₃ = −2.99 (−0.96, −2.03), r₃₃ = +2.84 (+1.36, +1.47), r₄₂ = −2.27 (−0.92, −1.36), and symmetry gives the rest.", "The largest coefficient for any polarisation of the light and direction of the field is 3.84 pm/V, for light polarised along a and a field along c. The clamped permittivity along that field is 14.2.", "Of that coefficient, taken as positive, the electrons give +2.47 pm/V and the ions +1.37. The ions' largest parts come from the vibrations at 251 cm⁻¹ (+1.18 pm/V, with its kinetic energy 79% on S and 14% on Ge), 61 cm⁻¹ (+0.79 pm/V, with 50% on Hg, 33% on Cu and 13% on S) and 226 cm⁻¹ (−0.70 pm/V, with 88% on S).", "The electrons' refractive index n at low frequency is 3.064 for light polarised along a, 3.112 along b and 3.182 along c. A field E changes the refractive index n by −n³rE/2.", "The product n³r reaches 112 pm/V, for light polarised at θ = 60° from z and φ = 0° from x, and a field at θ = 56° from z and φ = 0° from x. There n is 3.093 and r is 3.79 pm/V, of which the electrons give +2.49 pm/V and the ions +1.30. The ions' largest parts come from the vibrations at 226 cm⁻¹ (−0.41 pm/V, with its kinetic energy 88% on S) and 251 cm⁻¹ (+0.41 pm/V, with 79% on S and 14% on Ge).", "The ratio of n³r to the clamped permittivity along the field reaches 7.80 pm/V, for about the same light and field as r."]}, "run_times": {"this_property": ["r²SCAN DFPT Raman tensors and χ⁽²⁾ with their ground state (16 atoms, 48 k-points, 8×8×8 k-mesh for the density and further k-points of its own for the field's response): 48 min on 16 vCPUs (AMD EPYC).", "r²SCAN DFPT Γ-point phonons, permittivity and Born charges with their ground state (16 atoms, 120 k-points, further k-points of its own for the field's response): 5.7 min on 16 vCPUs (AMD EPYC).", "Together these used 14 vCPU-hours."]}}